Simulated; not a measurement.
{"reaction": "OsO4 → OsO3 + O", "what": "Loss of O from osmium tetroxide as an atom, in the gas", "about": "Each species is calculated as one uncharged molecule in vacuum, in its lowest form found, whatever its form in a real solid, liquid or vapour. Molecules are chosen to fill series, and some have never been made.", "series": ["Loss of O from OsOₙ as an atom, in the gas"], "method": {"program": "The DFT code, in Gaussian basis sets, with all electrons and scalar relativity (X2C).", "structures": "Shapes, conformers and spins were searched with the learned potential OrbMol-v2. The lowest few of each spin were then relaxed in PBE0-D3(BJ), which also gave the harmonic vibrations. That used x2c-TZVPPall on C and H, and the energies' basis on other atoms.", "energies": "Single points on those structures, each with a search for lower electronic states, in x2c-TZVPPall (quadruple zeta from K on) with added diffuse functions, and with no counterpoise correction. Open shells are unrestricted, and so is a singlet where that lowers it. Each species has the spin that is lowest in ωB97M-V, which is the main method. ωB97M(2) is a double hybrid. Its second-order term can fail badly for a partly filled d shell, above all in the first row.", "CCSD(T)": "On restricted Hartree–Fock orbitals, in x2c-TZVPPall, plus MP2's change on going to x2c-QZVPPall with added diffuse functions. Hf to Hg instead have cc-pwCVTZ-PP and cc-pwCVQZ-PP, with core potentials. The valence is correlated, with any shells just under it, and the rest is frozen. It isn't extrapolated to a complete basis.", "thermal_terms": "An ideal gas at 1 bar, of rigid rotors with PBE0-D3(BJ)'s unscaled harmonic vibrations. The entropy of modes under about 100 cm⁻¹ is damped by Grimme's formula. Only one conformer counts, so entropies and free energies of floppy molecules are rough. All the methods share these terms, and the spin–orbit shift.", "charges_and_bond_orders": "Intrinsic charges and spin populations come from the DFT code's own form of intrinsic atomic orbitals, and bond orders are Wiberg–Mayer indices in similar orbitals.", "spin_orbit_coupling": "Its shift is that of self-consistent two-component PBE0, in a triple-zeta basis with spin–orbit core potentials on heavy atoms. A light degenerate radical has its first-order lowering instead, and a free F, Cl or Br atom has its hydride's shift plus that lowering (an atom's from the DFT code's built-in PBE atom)."}, "check_against_measurements": "This reaction counts as unchecked, as the check had too few cases like it. On 30 measured transition metals' bond enthalpies (nearly all to F, Cl or methyl, and none of them to Zr or Hf), ωB97M-V is off by a mean of 18 kJ/mol (4.8%), and passes the marks that were set beforehand.", "check_of_the_search": "Of 139 random reactions that were searched again, with 2.5 times the effort and other random starts, 0 of 263 species and 2 of 32 saddles came out over 4 kJ/mol lower. The largest fall in a barrier was 41 kJ/mol (13%). The reaction enthalpies moved by a mean of 0.1 kJ/mol (0.04%). That leaves out 1 whose repeat hadn't ended.", "doubts": ["Some of these results are doubtful; see the notes after them."], "products_less_reactants": {"enthalpy_at_298_K_kJ_per_mol": {"ωB97M-V": 390.2, "PBE0-D3(BJ)": 429.9, "r²SCAN-D4": 490.0, "ωB97M(2)": 437.1, "CCSD(T)": 423.7}, "agreement": "The 5 values agree on its sign. They span 100 kJ/mol, or 26% of ωB97M-V's.", "its_parts_kJ_per_mol": {"ωB97M-V electronic energy": 402.4, "spin–orbit shift": -6.1, "PBE0-D3(BJ) zero-point energy": -11.7, "heating to 298 K": 5.7}, "PBE0-D3(BJ)_entropy_at_298_K_J_per_mol_K": 159, "ωB97M-V_Gibbs_energy_at_1_bar_kJ_per_mol": {"298 K": 343, "500 K": 311, "700 K": 278}, "D3(BJ)_dispersion's_part_of_PBE0's_value_kJ_per_mol": 3.1}, "the_broken_bond_in_PBE0-D3(BJ)": {"ligand": "O", "distances_Å": {"Os–O": 1.686}, "bond_order": 1.41, "relaxed_force_constant_N_per_m": 929, "ligand's_intrinsic_charge_e": -0.57, "ligand's_Bader_charge_e": -0.72, "electronic_energy_to_part_the_unrelaxed_fragments_kJ_per_mol": 530, "their_relaxation_afterwards_kJ_per_mol": {"the rest": -89, "the ligand": 0}}, "ceilings_on_the_rate": {"method": "A rough ceiling, as no path was searched: the equilibrium constant, times the rate at which the two products would rejoin if every collision of hard spheres 5 Å across did so, and at most kT/h. A barrier to rejoining, a change of spin or the need to line up makes the real rate lower, perhaps by powers of ten. It's the forward rate alone, in the high-pressure limit, so a small molecule at a reactor's pressure can be far slower, and a surface far faster. The rates aren't checked against measurements, and an error of 10 kJ/mol changes one 8-fold at 300 °C. The methods share their entropies, whose error can be tenfold too, and isn't in the spread.", "200 °C": {"log10_of_the_rate_per_s": {"ωB97M-V": -24.8, "PBE0-D3(BJ)": -29.2, "r²SCAN-D4": -35.8, "ωB97M(2)": -29.9, "CCSD(T)": -28.5}, "spread_across_methods_in_powers_of_ten": 11.0, "in_ωB97M-V": {"set_by": "the products' parting", "ΔH_kJ_per_mol": 391, "log10_of_the_prefactor_of_exp(−ΔH/RT)_per_s": 18.4}}, "300 °C": {"log10_of_the_rate_per_s": {"ωB97M-V": -17.3, "PBE0-D3(BJ)": -20.9, "r²SCAN-D4": -26.4, "ωB97M(2)": -21.5, "CCSD(T)": -20.3}, "spread_across_methods_in_powers_of_ten": 9.1, "in_ωB97M-V": {"set_by": "the products' parting", "ΔH_kJ_per_mol": 391, "log10_of_the_prefactor_of_exp(−ΔH/RT)_per_s": 18.4}}, "400 °C": {"log10_of_the_rate_per_s": {"ωB97M-V": -12.0, "PBE0-D3(BJ)": -15.1, "r²SCAN-D4": -19.8, "ωB97M(2)": -15.7, "CCSD(T)": -14.6}, "spread_across_methods_in_powers_of_ten": 7.7, "in_ωB97M-V": {"set_by": "the products' parting", "ΔH_kJ_per_mol": 391, "log10_of_the_prefactor_of_exp(−ΔH/RT)_per_s": 18.4}}}, "species": [{"species": "OsO4", "name": "osmium tetroxide", "formula": "O4Os", "spin": "singlet", "starts_relaxed": {"by the learned potential": 16, "by DFT, until clearly higher": 3}, "in_PBE0-D3(BJ)": {"bonds_to_the_centre": [{"ligand": "O", "count": 4, "distances_Å": {"Os–O": 1.686}, "bond_order": 1.41, "relaxed_force_constant_N_per_m": 929, "ligand's_intrinsic_charge_e": -0.57}], "angles_degrees": {"O–Os–O": [109, 110]}, "centre's_charge_e": {"intrinsic": 2.27, "Bader": 2.87}, "dipole_moment_D": 0.0, "highest_filled_level_eV": -10.54, "orbital_gap_eV": 6.43, "zero_point_energy_kJ_per_mol": 35.4, "entropy_at_298_K_J_per_mol_K": 291, "strongest_harmonic_infrared_bands_[cm⁻¹,km/mol]": [[352, 16], [1029, 441]], "atoms_Å": "Os 0.000 0.000 0.000; O 1.352 -0.821 -0.582; O 0.364 1.637 0.167; O -0.438 -0.633 1.500; O -1.278 -0.184 -1.084"}}, {"species": "OsO3", "name": "osmium trioxide", "formula": "O3Os", "spin": "singlet", "spins_tried": ["singlet", "triplet"], "starts_relaxed": {"by the learned potential": 22, "by DFT, until clearly higher": 10}, "in_PBE0-D3(BJ)": {"bonds_to_the_centre": [{"ligand": "O", "count": 3, "distances_Å": {"Os–O": 1.677}, "bond_order": 1.59, "relaxed_force_constant_N_per_m": 950, "ligand's_intrinsic_charge_e": -0.55}], "angles_degrees": {"O–Os–O": [120]}, "centre's_charge_e": {"intrinsic": 1.65, "Bader": 2.19}, "dipole_moment_D": 0.0, "highest_filled_level_eV": -9.09, "orbital_gap_eV": 4.77, "zero_point_energy_kJ_per_mol": 23.7, "entropy_at_298_K_J_per_mol_K": 289, "strongest_harmonic_infrared_bands_[cm⁻¹,km/mol]": [[156, 5], [1039, 279]], "atoms_Å": "Os 0.000 0.000 0.000; O 0.380 -1.631 0.095; O -1.524 0.477 -0.513; O 1.144 1.154 0.418"}}, {"species": "O", "name": "oxygen atom", "formula": "O", "smiles": "[O]", "spin": "triplet", "⟨S²⟩_in_ωB97M-V": 2.004}], "notes_on_the_results": {"doubts": ["ωB97M-V's reaction energy is 33 kJ/mol below CCSD(T)'s 436 (both electronic), so the main value is unsure."]}, "run_times": ["search over shapes, conformers and spins, with the learned potential OrbMol-v2, 2 runs (4 to 5 atoms): 19 to 27 s each on 4 vCPUs (AMD EPYC).", "PBE0-D3(BJ) relaxations and vibrations, in the DFT code, 3 runs (1 to 5 atoms): 5 to 1,148 s each on 4 vCPUs (AMD EPYC, Intel Xeon).", "single points in four functionals, with PBE0's charges and bond orders, in the DFT code, 3 runs (1 to 5 atoms): 4 to 123 s each on 4 vCPUs (AMD EPYC).", "PBE0 single points without and with spin–orbit coupling, in the DFT code, 3 runs (1 to 5 atoms): 5 to 12 s each on 4 vCPUs (AMD EPYC).", "CCSD(T) in a triple-zeta basis, and MP2 in a quadruple-zeta one, in the DFT code, 2 runs (4 to 5 atoms): 29 to 53 s each on 8 vCPUs (AMD EPYC).", "CCSD(T) in a triple-zeta basis, and MP2 in a quadruple-zeta one, in the DFT code (1 atoms): 4 s on 4 vCPUs (AMD EPYC).", "PBE0-D3(BJ) single points of the two unrelaxed fragments, in the DFT code (4 atoms): 21 s on 4 vCPUs (AMD EPYC)."]}